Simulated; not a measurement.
{"subject": "Diffusion of Ge's own atoms, at charge 0, along the Σ5 (310)[001] symmetric tilt boundary of Ge (diamond)", "series": ["Diffusion of the host's own atoms along grain boundaries of Ge (diamond), in which the boundary changes"], "method": "Plane-wave PAW r²SCAN, at a cutoff of 360 eV, with no spin–orbit coupling, zero-point energy, tunnelling or entropy. The periodic cell has 136 sites and one defect, 10.6 Å from its images. Its size is fixed, as are the atoms at its second boundary, 15.4 Å away. The perfect crystal's cell has 216 sites, and meshes that are about as dense. A learned potential proposed the defect's forms and the hops between them, some of several atoms at once, within about 4.5 Å of the boundary. An optimiser of ours then relaxed on r²SCAN's forces the forms that might be lowest, and the forms and saddles of the lowest routes, aiming at 0.03 eV/Å, on 6 k-points and with a Gaussian smearing of 0.01 eV. Those runs had no spin. Hops in which atoms pass from site to site in a ring round the cell were left out. Each relaxed hop was traced from end to end, in steps that move no atom by more than about 0.7 Å, so a short one may have no points but its ends and its top. No frequencies were calculated. Each energy is a single point on 6 k-points, with a search for lower electronic states, extrapolated from a smearing of 0.01 eV. In the hybrids that search is the program's lighter one. The other methods are such single points on r²SCAN's deciding structures, on 6 k-points, scaled to their own volume of Ge: HSE06 (300 eV, lengths × 1.0015), DD-PBE0 (300 eV, lengths × 1.0113) and PBEsol (300 eV, lengths × 0.9995). Lengths, charges and moments are r²SCAN's. DD-PBE0 is a dielectric-dependent hybrid, whose share of exact exchange, 0.057, is one over r²SCAN's electronic permittivity of the host. Levels are means over the k-points, counted from the perfect crystal's valence edge. One with little share near the defect is the host's. A route is a chain of hops that carries the defect on without end, at least partly along the named direction, and its migration barrier is its highest point over that defect's lowest form. An activation energy adds the cost of forming that defect, with the host's atoms taken from or given to the perfect crystal.", "known_errors": "In random cases with a gap, a second search, twice as hard and on another potential, changed the easiest direction's value by 0.14 eV on average (10% of the mean value), and by over 0.1 eV in 2 of 12, and the other direction's by 0.05 eV on average (3% of the mean value), and by over 0.1 eV in 1 of 10. In tests, mostly of metals' grain boundaries, a new search in a cell of about twice the area changed the easiest direction's value by 0.15 eV on average (8% of the mean value), and by over 0.1 eV in 7 of 12, and the other direction's by 0.13 eV on average (6% of the mean value), and by over 0.1 eV in 3 of 11. One ordered boundary or interface at 0 K isn't a real one, which is more disordered and has many routes.", "lab_check": "Too few measurements could be compared to pass or fail our migration barriers in semiconductors. The mean error of r²SCAN was 1.39 eV for 5 activation energies of guests in polycrystalline Si, two of them of one guest (51% of their size, with 4 of ours too low). A dopant's measured one includes the cost of forming the defect that carries it, which a migration barrier doesn't. Counted instead from the dopant on its site, as we did only afterwards, As's two values are 30 and 33% too low.", "clean_boundary": {"method": "r²SCAN", "crystal": "diamond", "sigma": 5, "disorientation_deg": 36.87, "energy_J_m2": 0.327, "excess_volume_A": 0.15, "work_of_separation_J_m2": 2.01, "roomiest_hole_radius_A": 2.63, "roomiest_hole_radius_in_the_bulk_A": 2.46, "repeat_in_coincidence_cells": 1, "found_by": "A search of 1,085 trials on interatomic potentials, ranked by the learned PET-MAD, varied the grains' slide, the boundary's number of atoms and its repeat, at the crystal's composition. r²SCAN relaxed the lowest candidates, and this is the lowest of those that ended soundly, or the simplest that ties with it."}, "gap_of_the_perfect_crystal_eV": {"r²SCAN": 0.35, "HSE06": 0.7, "DD-PBE0": 0.0, "PBEsol": 0.0}, "doubts": ["Some of these results are doubtful; see the notes after them."], "in_the_perfect_crystal": [{"defect": "the Ge vacancy", "searched": {"PET-MAD": {"starts": 5, "forms": 1, "paths": 2}, "r²SCAN": {"forms": 1, "paths": 1}}, "forms": [{"form": "A", "emptiest_Ge_site_before_it_was_emptied": {"neighbours_A": {"Ge": [2.46, 2.46, 2.46, 2.46]}, "next_atom_beyond_those_A": 4.01, "Voronoi_volume_A3": 22.9}, "nearest_atom_to_that_site_now_A": 2.1, "levels": {"r²SCAN": {"highest_filled": {"eV": -0.19, "share_near_the_defect": 0.25}, "lowest_empty": {"eV": 0.02, "share_near_the_defect": 0.22}}, "HSE06": {"highest_filled": {"eV": -0.1, "share_near_the_defect": 0.24}, "lowest_empty": {"eV": 0.15, "share_near_the_defect": 0.26}}}, "over_the_lowest_form_eV": {"r²SCAN": 0.0}}], "formation_energy_eV": {"r²SCAN": 3.02, "HSE06": 3.46, "DD-PBE0": 2.68, "PBEsol": 2.36}, "main_hops": [{"hop": 1, "between_forms": ["A", "A"], "atoms_that_move_A": [["Ge", 1.75]], "Ge_at_the_top": {"neighbours_A": {"Ge": [2.8, 2.8, 2.81, 2.81, 2.82, 2.82]}, "next_atom_beyond_those_A": 4.17, "Voronoi_volume_A3": 22.7, "Bader_charge_e": 0.14}, "levels": {"r²SCAN": {"highest_filled": {"eV": -0.18, "share_near_the_defect": 0.27}, "lowest_empty": {"eV": -0.04, "share_near_the_defect": 0.24}}, "HSE06": {"highest_filled": {"eV": 0.01, "share_near_the_defect": 0.32}, "lowest_empty": {"eV": 0.15, "share_near_the_defect": 0.29}, "cell_moment_muB": 1.49}}, "top_over_its_two_ends_eV": {"r²SCAN": [0.19, 0.19]}, "top_over_the_lowest_form_eV": {"r²SCAN": 0.19}}], "lowest_route_in_any_direction": {"hops_in_a_repeat": 2, "repeat_A": 4.02, "highest_hop": 1, "migration_barrier_eV": {"r²SCAN": 0.19, "HSE06": 0.2, "DD-PBE0": 0.18, "PBEsol": 0.09}}}, {"defect": "the Ge interstitial", "searched": {"PET-MAD": {"starts": 72, "forms": 5, "paths": 291}, "r²SCAN": {"forms": 2, "paths": 1, "further_tops_looked_at": 6}}, "forms": [{"form": "A", "Ge_atom_farthest_off_a_site": {"neighbours_A": {"Ge": [2.44, 2.56, 2.63, 2.63, 3.0, 3.02, 3.02]}, "next_atom_beyond_those_A": 3.47, "Voronoi_volume_A3": 20.9, "from_the_nearest_Ge_site_A": 1.51, "Bader_charge_e": 0.0}, "host_atoms_well_off_their_sites": 2, "levels": {"r²SCAN": {"highest_filled": {"eV": -0.19, "share_near_the_defect": 0.11}, "lowest_empty": {"eV": 0.7, "share_near_the_defect": 0.27}}, "HSE06": {"highest_filled": {"eV": -0.17, "share_near_the_defect": 0.14}, "lowest_empty": {"eV": 1.0, "share_near_the_defect": 0.26}}}, "over_the_lowest_form_eV": {"r²SCAN": 0.0}}, {"form": "B", "Ge_atom_farthest_off_a_site": {"neighbours_A": {"Ge": [2.59, 2.59, 2.59, 2.59, 2.92, 2.92, 2.92, 2.92, 2.93, 2.94]}, "next_atom_beyond_those_A": 4.74, "Voronoi_volume_A3": 18.4, "from_the_nearest_Ge_site_A": 2.45, "Bader_charge_e": 0.25}, "host_atoms_well_off_their_sites": 1, "levels": {"r²SCAN": {"highest_filled": {"eV": 0.7, "share_near_the_defect": 0.2}, "lowest_empty": {"eV": 0.79, "share_near_the_defect": 0.19}}}, "over_the_lowest_form_eV": {"r²SCAN": 0.67}}], "formation_energy_eV": {"r²SCAN": 3.86, "HSE06": 3.77, "DD-PBE0": 3.21, "PBEsol": 2.99}, "main_hops": [{"hop": 1, "between_forms": ["A", "A"], "atoms_that_move_A": [["Ge", 1.88], ["Ge", 1.37], ["Ge", 1.37]], "Ge_at_the_top": {"neighbours_A": {"Ge": [2.35, 2.35, 2.61, 2.62, 2.89, 2.9]}, "next_atom_beyond_those_A": 3.7, "Voronoi_volume_A3": 20.6, "Bader_charge_e": -0.1}, "levels": {"r²SCAN": {"highest_filled": {"eV": -0.08, "share_near_the_defect": 0.51}, "lowest_empty": {"eV": 0.65, "share_near_the_defect": 0.36}}, "HSE06": {"highest_filled": {"eV": -0.05, "share_near_the_defect": 0.53}, "lowest_empty": {"eV": 0.95, "share_near_the_defect": 0.35}}}, "top_over_its_two_ends_eV": {"r²SCAN": [0.62, 0.62]}, "top_over_the_lowest_form_eV": {"r²SCAN": 0.62}}], "lowest_route_in_any_direction": {"hops_in_a_repeat": 4, "repeat_A": 4.02, "highest_hop": 1, "migration_barrier_eV": {"r²SCAN": 0.62, "HSE06": 0.74, "DD-PBE0": 0.72, "PBEsol": 0.75}}}], "at_the_boundary": [{"defect": "the Ge vacancy", "searched": {"PET-MAD": {"starts": 42, "forms": 12, "paths": 65}, "r²SCAN": {"forms": 10, "paths": 15, "further_tops_looked_at": 19}}, "forms": [{"form": "A", "emptiest_Ge_site_before_it_was_emptied": {"height_A": 1.98, "neighbours_A": {"Ge": [2.43, 2.44, 2.48, 2.48]}, "next_atom_beyond_those_A": 3.65, "Voronoi_volume_A3": 23.3}, "nearest_atom_to_that_site_now_A": 2.09, "levels": {"r²SCAN": {"highest_filled": {"eV": -0.55, "share_near_the_defect": 0.04}, "lowest_empty": {"eV": 0.31, "share_near_the_defect": 0.29}}, "HSE06": {"highest_filled": {"eV": -0.53, "share_near_the_defect": 0.05}, "lowest_empty": {"eV": 0.61, "share_near_the_defect": 0.29}}}, "over_the_lowest_form_eV": {"r²SCAN": 0.0}}, {"form": "B", "emptiest_Ge_site_before_it_was_emptied": {"height_A": 0.94, "neighbours_A": {"Ge": [2.44, 2.48, 2.48, 2.55]}, "next_atom_beyond_those_A": 3.64, "Voronoi_volume_A3": 24.0}, "nearest_atom_to_that_site_now_A": 2.15, "levels": {"r²SCAN": {"highest_filled": {"eV": -0.41, "share_near_the_defect": 0.2}, "lowest_empty": {"eV": -0.03, "share_near_the_defect": 0.45}}}, "over_the_lowest_form_eV": {"r²SCAN": 0.64}}, {"form": "C", "emptiest_Ge_site_before_it_was_emptied": {"height_A": 2.87, "neighbours_A": {"Ge": [2.42, 2.43, 2.43, 2.47]}, "next_atom_beyond_those_A": 3.64, "Voronoi_volume_A3": 22.1}, "nearest_atom_to_that_site_now_A": 2.02, "levels": {"r²SCAN": {"highest_filled": {"eV": -0.51, "share_near_the_defect": 0.13}, "lowest_empty": {"eV": 0.03, "share_near_the_defect": 0.32}}}, "over_the_lowest_form_eV": {"r²SCAN": 0.76}}, {"form": "D", "emptiest_Ge_site_before_it_was_emptied": {"height_A": 1.04, "neighbours_A": {"Ge": [2.43, 2.44, 2.46, 2.49]}, "next_atom_beyond_those_A": 3.65, "Voronoi_volume_A3": 22.7}, "nearest_atom_to_that_site_now_A": 2.03, "levels": {"r²SCAN": {"highest_filled": {"eV": -0.52, "share_near_the_defect": 0.06}, "lowest_empty": {"eV": 0.02, "share_near_the_defect": 0.3}}}, "over_the_lowest_form_eV": {"r²SCAN": 0.76}}, {"form": "E", "emptiest_Ge_site_before_it_was_emptied": {"height_A": 0.41, "neighbours_A": {"Ge": [2.46, 2.48, 2.48, 2.55]}, "next_atom_beyond_those_A": 3.65, "Voronoi_volume_A3": 24.1}, "nearest_atom_to_that_site_now_A": 1.96, "host_atoms_well_off_their_sites": 1, "levels": {"r²SCAN": {"highest_filled": {"eV": -0.36, "share_near_the_defect": 0.26}, "lowest_empty": {"eV": 0.1, "share_near_the_defect": 0.25}}}, "over_the_lowest_form_eV": {"r²SCAN": 0.98}}, {"form": "F", "emptiest_Ge_site_before_it_was_emptied": {"height_A": 3.67, "neighbours_A": {"Ge": [2.42, 2.45, 2.46, 2.47]}, "next_atom_beyond_those_A": 3.94, "Voronoi_volume_A3": 22.7}, "nearest_atom_to_that_site_now_A": 1.99, "levels": {"r²SCAN": {"highest_filled": {"eV": -0.46, "share_near_the_defect": 0.2}, "lowest_empty": {"eV": -0.12, "share_near_the_defect": 0.34}}}, "over_the_lowest_form_eV": {"r²SCAN": 1.03}}, {"form": "G", "emptiest_Ge_site_before_it_was_emptied": {"height_A": 4.5, "neighbours_A": {"Ge": [2.45, 2.45, 2.47, 2.49]}, "next_atom_beyond_those_A": 3.86, "Voronoi_volume_A3": 23.1}, "nearest_atom_to_that_site_now_A": 2.09, "levels": {"r²SCAN": {"highest_filled": {"eV": -0.47, "share_near_the_defect": 0.16}, "lowest_empty": {"eV": -0.07, "share_near_the_defect": 0.35}}}, "over_the_lowest_form_eV": {"r²SCAN": 1.2}}, {"form": "H", "emptiest_Ge_site_before_it_was_emptied": {"height_A": 1.77, "neighbours_A": {"Ge": [2.47, 2.48, 2.49, 2.49]}, "next_atom_beyond_those_A": 3.83, "Voronoi_volume_A3": 24.1}, "nearest_atom_to_that_site_now_A": 2.18, "levels": {"r²SCAN": {"highest_filled": {"eV": -0.51, "share_near_the_defect": 0.09}, "lowest_empty": {"eV": -0.02, "share_near_the_defect": 0.34}}}, "over_the_lowest_form_eV": {"r²SCAN": 1.21}}, {"form": "I", "emptiest_Ge_site_before_it_was_emptied": {"height_A": 4.55, "neighbours_A": {"Ge": [2.46, 2.47, 2.47, 2.49]}, "next_atom_beyond_those_A": 3.9, "Voronoi_volume_A3": 23.0}, "nearest_atom_to_that_site_now_A": 2.07, "levels": {"r²SCAN": {"highest_filled": {"eV": -0.11, "share_near_the_defect": 0.31}, "lowest_empty": {"eV": 0.11, "share_near_the_defect": 0.31}}}, "over_the_lowest_form_eV": {"r²SCAN": 1.31}}], "formation_energy_eV": {"r²SCAN": 1.99, "HSE06": 2.06, "DD-PBE0": 1.79, "PBEsol": 1.77}, "main_hops": [{"hop": 1, "between_forms": ["A", "C"], "atoms_that_move_A": [["Ge", 1.78]], "Ge_at_the_top": {"height_A": 2.43, "neighbours_A": {"Ge": [2.64, 2.69, 2.79, 2.92, 2.94, 2.99]}, "next_atom_beyond_those_A": 3.93, "Voronoi_volume_A3": 23.5, "Bader_charge_e": 0.01}, "levels": {"r²SCAN": {"highest_filled": {"eV": -0.39, "share_near_the_defect": 0.3}, "lowest_empty": {"eV": -0.11, "share_near_the_defect": 0.37}}}, "top_over_its_two_ends_eV": {"r²SCAN": [1.08, 0.33]}, "top_over_the_lowest_form_eV": {"r²SCAN": 1.08}}, {"hop": 2, "between_forms": ["D", "C"], "atoms_that_move_A": [["Ge", 1.76]], "Ge_at_the_top": {"height_A": 1.98, "neighbours_A": {"Ge": [2.66, 2.75, 2.8, 2.85, 2.89, 2.9]}, "next_atom_beyond_those_A": 3.73, "Voronoi_volume_A3": 22.4, "Bader_charge_e": 0.08, "moment_muB": 0.0}, "levels": {"r²SCAN": {"highest_filled": {"eV": -0.21, "share_near_the_defect": 0.36}, "lowest_empty": {"eV": -0.14, "share_near_the_defect": 0.38}, "cell_moment_muB": 0.33}}, "top_over_its_two_ends_eV": {"r²SCAN": [0.37, 0.37]}, "top_over_the_lowest_form_eV": {"r²SCAN": 1.13}}, {"hop": 3, "between_forms": ["B", "A"], "atoms_that_move_A": [["Ge", 2.1]], "Ge_at_the_top": {"height_A": 1.7, "neighbours_A": {"Ge": [2.58, 2.66, 2.66, 2.89, 3.03]}, "next_atom_beyond_those_A": 3.51, "Voronoi_volume_A3": 24.3, "Bader_charge_e": 0.0, "moment_muB": 0.0}, "levels": {"r²SCAN": {"highest_filled": {"eV": -0.36, "share_near_the_defect": 0.32}, "lowest_empty": {"eV": -0.16, "share_near_the_defect": 0.4}}, "HSE06": {"highest_filled": {"eV": -0.27, "share_near_the_defect": 0.36}, "lowest_empty": {"eV": 0.02, "share_near_the_defect": 0.42}}}, "top_over_its_two_ends_eV": {"r²SCAN": [0.5, 1.13]}, "top_over_the_lowest_form_eV": {"r²SCAN": 1.13}}, {"hop": 4, "between_forms": ["B", "D"], "atoms_that_move_A": [["Ge", 1.84], ["Ge", 0.81]], "Ge_at_the_top": {"height_A": 0.32, "neighbours_A": {"Ge": [2.56, 2.59, 2.67, 2.89, 3.32]}, "next_atom_beyond_those_A": 3.86, "Voronoi_volume_A3": 26.2, "Bader_charge_e": 0.03}, "levels": {"r²SCAN": {"highest_filled": {"eV": -0.36, "share_near_the_defect": 0.3}, "lowest_empty": {"eV": -0.05, "share_near_the_defect": 0.52}}, "HSE06": {"highest_filled": {"eV": -0.31, "share_near_the_defect": 0.35}, "lowest_empty": {"eV": 0.19, "share_near_the_defect": 0.54}}}, "top_over_its_two_ends_eV": {"r²SCAN": [0.52, 0.4]}, "top_over_the_lowest_form_eV": {"r²SCAN": 1.16}}, {"hop": 5, "between_forms": ["G", "F"], "atoms_that_move_A": [["Ge", 2.42]], "Ge_at_the_top": {"height_A": 4.04, "neighbours_A": {"Ge": [2.72, 2.84, 2.86, 2.86, 2.9, 2.96]}, "next_atom_beyond_those_A": 4.07, "Voronoi_volume_A3": 23.7, "Bader_charge_e": 0.08, "moment_muB": 0.0}, "levels": {"r²SCAN": {"highest_filled": {"eV": -0.3, "share_near_the_defect": 0.34}, "lowest_empty": {"eV": -0.22, "share_near_the_defect": 0.37}, "cell_moment_muB": 0.67}}, "top_over_its_two_ends_eV": {"r²SCAN": [0.27, 0.44]}, "top_over_the_lowest_form_eV": {"r²SCAN": 1.47}}, {"hop": 6, "between_forms": ["G", "F"], "atoms_that_move_A": [["Ge", 2.19], ["Ge", 2.17], ["Ge", 2.06]], "Ge_at_the_top": {"height_A": 5.44, "neighbours_A": {"Ge": [2.69, 2.72, 2.81, 2.94, 2.95, 2.98]}, "next_atom_beyond_those_A": 4.1, "Voronoi_volume_A3": 23.4, "Bader_charge_e": 0.09, "moment_muB": 0.01}, "levels": {"r²SCAN": {"highest_filled": {"eV": -0.22, "share_near_the_defect": 0.43}, "lowest_empty": {"eV": 0.03, "share_near_the_defect": 0.49}, "cell_moment_muB": 0.33}, "HSE06": {"highest_filled": {"eV": -0.06, "share_near_the_defect": 0.45}, "lowest_empty": {"eV": 0.23, "share_near_the_defect": 0.51}, "cell_moment_muB": 0.33}}, "top_over_its_two_ends_eV": {"r²SCAN": [0.34, 0.51]}, "top_over_the_lowest_form_eV": {"r²SCAN": 1.54}}], "lowest_route_along_[001]": {"hops_in_a_repeat": 2, "repeat_A": {"[001]": 5.68, "[1-30]": 0.0}, "highest_hop": 6, "migration_barrier_eV": {"r²SCAN": 1.54, "HSE06": 1.8, "DD-PBE0": 1.42, "PBEsol": 1.17}}, "lowest_route_along_[1-30]": {"hops_in_a_repeat": 8, "repeat_A": {"[001]": 0.0, "[1-30]": 8.98}, "highest_hop": 4, "migration_barrier_eV": {"r²SCAN": 1.16, "HSE06": 1.27, "DD-PBE0": 1.05, "PBEsol": 1.0}}}, {"defect": "the Ge interstitial", "searched": {"PET-MAD": {"starts": 158, "forms": 35, "paths": 1088}, "r²SCAN": {"forms": 9, "paths": 13, "further_tops_looked_at": 35}}, "forms": [{"form": "A", "Ge_atom_farthest_off_a_site": {"height_A": 0.28, "neighbours_A": {"Ge": [2.44, 2.59, 2.63, 2.67]}, "next_atom_beyond_those_A": 3.09, "Voronoi_volume_A3": 21.8, "from_the_nearest_Ge_site_A": 1.55, "Bader_charge_e": -0.0}, "host_atoms_well_off_their_sites": 2, "levels": {"r²SCAN": {"highest_filled": {"eV": -0.32, "share_near_the_defect": 0.27}, "lowest_empty": {"eV": 0.62, "share_near_the_defect": 0.3}}, "HSE06": {"highest_filled": {"eV": -0.29, "share_near_the_defect": 0.29}, "lowest_empty": {"eV": 0.91, "share_near_the_defect": 0.3}}}, "over_the_lowest_form_eV": {"r²SCAN": 0.0}}, {"form": "B", "Ge_atom_farthest_off_a_site": {"height_A": 0.19, "neighbours_A": {"Ge": [2.46, 2.55, 2.61, 2.62]}, "next_atom_beyond_those_A": 3.18, "Voronoi_volume_A3": 22.5, "from_the_nearest_Ge_site_A": 1.47, "Bader_charge_e": -0.04}, "host_atoms_well_off_their_sites": 2, "levels": {"r²SCAN": {"highest_filled": {"eV": -0.31, "share_near_the_defect": 0.27}, "lowest_empty": {"eV": 0.68, "share_near_the_defect": 0.26}}}, "over_the_lowest_form_eV": {"r²SCAN": 0.18}}, {"form": "C", "Ge_atom_farthest_off_a_site": {"height_A": 1.03, "neighbours_A": {"Ge": [2.35, 2.45, 2.64, 2.88]}, "next_atom_beyond_those_A": 3.13, "Voronoi_volume_A3": 22.1, "from_the_nearest_Ge_site_A": 1.94, "Bader_charge_e": 0.02}, "host_atoms_well_off_their_sites": 1, "levels": {"r²SCAN": {"highest_filled": {"eV": -0.18, "share_near_the_defect": 0.41}, "lowest_empty": {"eV": 0.66, "share_near_the_defect": 0.35}}}, "over_the_lowest_form_eV": {"r²SCAN": 0.38}}, {"form": "D", "Ge_atom_farthest_off_a_site": {"height_A": 1.64, "neighbours_A": {"Ge": [2.34, 2.38]}, "next_atom_beyond_those_A": 2.72, "Voronoi_volume_A3": 23.3, "from_the_nearest_Ge_site_A": 1.68, "Bader_charge_e": 0.02}, "host_atoms_well_off_their_sites": 2, "levels": {"r²SCAN": {"highest_filled": {"eV": -0.17, "share_near_the_defect": 0.37}, "lowest_empty": {"eV": 0.66, "share_near_the_defect": 0.23}}}, "over_the_lowest_form_eV": {"r²SCAN": 0.41}}, {"form": "E", "Ge_atom_farthest_off_a_site": {"height_A": 1.54, "neighbours_A": {"Ge": [2.38, 2.39]}, "next_atom_beyond_those_A": 2.89, "Voronoi_volume_A3": 22.9, "from_the_nearest_Ge_site_A": 2.0, "Bader_charge_e": 0.04}, "host_atoms_well_off_their_sites": 1, "levels": {"r²SCAN": {"highest_filled": {"eV": -0.19, "share_near_the_defect": 0.44}, "lowest_empty": {"eV": 0.63, "share_near_the_defect": 0.36}}}, "over_the_lowest_form_eV": {"r²SCAN": 0.6}}, {"form": "F", "Ge_atom_farthest_off_a_site": {"height_A": 1.2, "neighbours_A": {"Ge": [2.36, 2.44]}, "next_atom_beyond_those_A": 2.95, "Voronoi_volume_A3": 22.9, "from_the_nearest_Ge_site_A": 1.9, "Bader_charge_e": 0.08}, "host_atoms_well_off_their_sites": 1, "levels": {"r²SCAN": {"highest_filled": {"eV": -0.16, "share_near_the_defect": 0.46}, "lowest_empty": {"eV": 0.61, "share_near_the_defect": 0.3}}}, "over_the_lowest_form_eV": {"r²SCAN": 0.6}}, {"form": "G", "Ge_atom_farthest_off_a_site": {"height_A": 1.47, "neighbours_A": {"Ge": [2.52, 2.66, 2.67, 2.73, 2.75, 2.88]}, "next_atom_beyond_those_A": 3.26, "Voronoi_volume_A3": 21.6, "from_the_nearest_Ge_site_A": 2.33, "Bader_charge_e": 0.02}, "host_atoms_well_off_their_sites": 1, "levels": {"r²SCAN": {"highest_filled": {"eV": 0.18, "share_near_the_defect": 0.44}, "lowest_empty": {"eV": 0.68, "share_near_the_defect": 0.21}}}, "over_the_lowest_form_eV": {"r²SCAN": 0.76}}, {"form": "H", "Ge_atom_farthest_off_a_site": {"height_A": 0.66, "neighbours_A": {"Ge": [2.64, 2.66, 2.66, 2.69, 2.77, 2.91, 2.95, 3.04]}, "next_atom_beyond_those_A": 3.35, "Voronoi_volume_A3": 20.5, "from_the_nearest_Ge_site_A": 2.47, "Bader_charge_e": 0.03}, "host_atoms_well_off_their_sites": 1, "levels": {"r²SCAN": {"highest_filled": {"eV": 0.35, "share_near_the_defect": 0.38}, "lowest_empty": {"eV": 0.71, "share_near_the_defect": 0.23}}}, "over_the_lowest_form_eV": {"r²SCAN": 0.77}}], "formation_energy_eV": {"r²SCAN": 2.36, "HSE06": 2.33, "DD-PBE0": 1.92, "PBEsol": 1.73}, "main_hops": [{"hop": 1, "between_forms": ["A", "D"], "atoms_that_move_A": [["Ge", 1.6], ["Ge", 1.49], ["Ge", 1.3]], "Ge_at_the_top": {"height_A": 0.12, "neighbours_A": {"Ge": [2.4, 2.44, 2.71]}, "next_atom_beyond_those_A": 3.01, "Voronoi_volume_A3": 23.9, "Bader_charge_e": -0.02}, "levels": {"r²SCAN": {"highest_filled": {"eV": -0.14, "share_near_the_defect": 0.53}, "lowest_empty": {"eV": 0.71, "share_near_the_defect": 0.35}}}, "top_over_its_two_ends_eV": {"r²SCAN": [0.45, 0.03]}, "top_over_the_lowest_form_eV": {"r²SCAN": 0.45}}, {"hop": 2, "between_forms": ["F", "D"], "atoms_that_move_A": [["Ge", 1.76]], "Ge_at_the_top": {"height_A": 1.48, "neighbours_A": {"Ge": [2.6, 2.65, 2.65, 2.66, 2.78, 2.8]}, "next_atom_beyond_those_A": 3.29, "Voronoi_volume_A3": 21.5, "Bader_charge_e": 0.04}, "levels": {"r²SCAN": {"highest_filled": {"eV": 0.16, "share_near_the_defect": 0.49}, "lowest_empty": {"eV": 0.7, "share_near_the_defect": 0.26}}}, "top_over_its_two_ends_eV": {"r²SCAN": [0.16, 0.35]}, "top_over_the_lowest_form_eV": {"r²SCAN": 0.76}}, {"hop": 3, "between_forms": ["B", "H"], "atoms_that_move_A": [["Ge", 1.2], ["Ge", 1.13]], "Ge_at_the_top": {"height_A": 0.38, "neighbours_A": {"Ge": [2.48, 2.52, 2.56, 2.57, 2.69]}, "next_atom_beyond_those_A": 3.66, "Voronoi_volume_A3": 22.6, "Bader_charge_e": -0.03}, "levels": {"r²SCAN": {"highest_filled": {"eV": 0.35, "share_near_the_defect": 0.43}, "lowest_empty": {"eV": 0.71, "share_near_the_defect": 0.28}}}, "top": "Its higher end, as no barrier was found between the two.", "top_over_its_two_ends_eV": {"r²SCAN": [0.59, 0.0]}, "top_over_the_lowest_form_eV": {"r²SCAN": 0.77}}, {"hop": 4, "between_forms": ["A", "B"], "atoms_that_move_A": [["Ge", 2.08]], "Ge_at_the_top": {"height_A": 0.07, "neighbours_A": {"Ge": [2.35, 2.42, 2.47]}, "next_atom_beyond_those_A": 2.88, "Voronoi_volume_A3": 24.7, "Bader_charge_e": -0.04}, "levels": {"r²SCAN": {"highest_filled": {"eV": 0.07, "share_near_the_defect": 0.51}, "lowest_empty": {"eV": 0.49, "share_near_the_defect": 0.55}}}, "top_over_its_two_ends_eV": {"r²SCAN": [0.8, 0.61]}, "top_over_the_lowest_form_eV": {"r²SCAN": 0.8}}, {"hop": 5, "between_forms": ["F", "A"], "atoms_that_move_A": [["Ge", 1.64]], "Ge_at_the_top": {"height_A": 0.62, "neighbours_A": {"Ge": [2.35, 2.4, 2.41, 2.91]}, "next_atom_beyond_those_A": 3.62, "Voronoi_volume_A3": 23.8, "Bader_charge_e": -0.08}, "levels": {"r²SCAN": {"highest_filled": {"eV": 0.05, "share_near_the_defect": 0.51}, "lowest_empty": {"eV": 0.45, "share_near_the_defect": 0.48}}, "HSE06": {"highest_filled": {"eV": 0.11, "share_near_the_defect": 0.52}, "lowest_empty": {"eV": 0.74, "share_near_the_defect": 0.48}}}, "top_over_its_two_ends_eV": {"r²SCAN": [0.24, 0.84]}, "top_over_the_lowest_form_eV": {"r²SCAN": 0.84}}, {"hop": 6, "between_forms": ["D", "A"], "atoms_that_move_A": [["Ge", 1.95], ["Ge", 1.46]], "Ge_at_the_top": {"height_A": 0.77, "neighbours_A": {"Ge": [2.34, 2.49, 2.59]}, "next_atom_beyond_those_A": 3.13, "Voronoi_volume_A3": 22.7, "Bader_charge_e": -0.0}, "levels": {"r²SCAN": {"highest_filled": {"eV": 0.06, "share_near_the_defect": 0.55}, "lowest_empty": {"eV": 0.46, "share_near_the_defect": 0.5}}, "HSE06": {"highest_filled": {"eV": 0.12, "share_near_the_defect": 0.56}, "lowest_empty": {"eV": 0.75, "share_near_the_defect": 0.5}}}, "top_over_its_two_ends_eV": {"r²SCAN": [0.43, 0.84]}, "top_over_the_lowest_form_eV": {"r²SCAN": 0.84}}, {"hop": 7, "between_forms": ["H", "B"], "atoms_that_move_A": [["Ge", 1.8], ["Ge", 1.49]], "Ge_at_the_top": {"height_A": 0.53, "neighbours_A": {"Ge": [2.48, 2.71, 2.75, 2.81, 2.84, 2.89, 2.9, 3.08]}, "next_atom_beyond_those_A": 3.41, "Voronoi_volume_A3": 20.8, "Bader_charge_e": 0.06}, "levels": {"r²SCAN": {"highest_filled": {"eV": 0.33, "share_near_the_defect": 0.41}, "lowest_empty": {"eV": 0.67, "share_near_the_defect": 0.29}}, "HSE06": {"highest_filled": {"eV": 0.46, "share_near_the_defect": 0.43}, "lowest_empty": {"eV": 0.97, "share_near_the_defect": 0.29}}}, "top_over_its_two_ends_eV": {"r²SCAN": [0.09, 0.68]}, "top_over_the_lowest_form_eV": {"r²SCAN": 0.86}}], "lowest_route_along_[001]": {"hops_in_a_repeat": 6, "repeat_A": {"[001]": 5.68, "[1-30]": 0.0}, "highest_hop": 7, "migration_barrier_eV": {"r²SCAN": 0.86, "HSE06": 0.92, "DD-PBE0": 0.84, "PBEsol": 0.89}}, "lowest_route_along_[1-30]": {"hops_in_a_repeat": 6, "repeat_A": {"[001]": 0.0, "[1-30]": 8.98}, "highest_hop": 5, "migration_barrier_eV": {"r²SCAN": 0.84, "HSE06": 0.92, "DD-PBE0": 0.84, "PBEsol": 0.89}}}], "result": {"in the perfect crystal": {"carried_in_r²SCAN_by": "the Ge vacancy", "activation_energy_eV": {"r²SCAN": 3.21, "HSE06": 3.66, "DD-PBE0": 2.86, "PBEsol": 2.45}}, "along [001]": {"carried_in_r²SCAN_by": "the Ge interstitial", "activation_energy_eV": {"r²SCAN": 3.22, "HSE06": 3.25, "DD-PBE0": 2.76, "PBEsol": 2.61}}, "along [1-30]": {"carried_in_r²SCAN_by": "the Ge vacancy", "activation_energy_eV": {"r²SCAN": 3.16, "HSE06": 3.25, "DD-PBE0": 2.76, "PBEsol": 2.61}}, "easiest_direction_less_the_perfect_crystal_eV": {"r²SCAN": -0.05, "HSE06": -0.41, "DD-PBE0": -0.1, "PBEsol": 0.16}, "agreement": "The methods disagree on the sign. In HSE06 and DD-PBE0 the activation energy is lower along the boundary. In PBEsol the activation energy is higher along the boundary. In r²SCAN the difference is within 0.05 eV of zero. They span 0.57 eV, or 139% of the largest.", "log10_rates": {"about": "The common logarithm of (kT/h) exp(−E/kT), per second, with that activation energy as E. The prefactor is assumed, and entropies and correlation are left out, so it may be off by a few powers of ten.", "at_400_C": {"easiest direction": {"r²SCAN": -10.5, "HSE06": -11.2, "DD-PBE0": -7.5, "PBEsol": -6.4, "spread": 4.8}, "perfect crystal": {"r²SCAN": -10.9, "HSE06": -14.3, "DD-PBE0": -8.3, "PBEsol": -5.2, "spread": 9.1}}, "at_800_C": {"easiest direction": {"r²SCAN": -1.5, "HSE06": -1.9, "DD-PBE0": 0.4, "PBEsol": 1.1, "spread": 3.0}, "perfect crystal": {"r²SCAN": -1.7, "HSE06": -3.8, "DD-PBE0": -0.1, "PBEsol": 1.8, "spread": 5.6}}}}, "structures": {"of": "the Ge vacancy, at the boundary, relaxed in r²SCAN", "cell_A": [[5.6767, 8.9756, 0.0], [-5.6767, 8.9756, 0.0], [0.0, 0.0, 30.8141]], "boundary_at_z_A": 15.41, "symbols": "Ge Ge Ge Ge Ge Ge Ge Ge Ge Ge Ge Ge Ge Ge Ge Ge Ge Ge Ge Ge Ge Ge Ge Ge Ge Ge Ge Ge Ge Ge Ge Ge Ge Ge Ge Ge Ge Ge Ge Ge Ge Ge Ge Ge Ge Ge Ge Ge Ge Ge Ge Ge Ge Ge Ge Ge Ge Ge Ge Ge Ge Ge Ge Ge Ge Ge Ge Ge Ge Ge Ge Ge Ge Ge Ge Ge Ge Ge Ge Ge Ge Ge Ge Ge Ge Ge Ge Ge Ge Ge Ge Ge Ge Ge Ge Ge Ge Ge Ge Ge Ge Ge Ge Ge Ge Ge Ge Ge Ge Ge Ge Ge Ge Ge Ge Ge Ge Ge Ge Ge Ge Ge Ge Ge Ge Ge Ge Ge Ge Ge Ge Ge Ge Ge Ge", "lowest_form_A": [[3.5, 2.24, 0.41], [1.62, 0.61, 0.94], [2.44, 4.36, 1.04], [3.94, 6.21, 1.77], [5.38, 1.81, 1.98], [3.14, 6.3, 28.84], [4.58, 1.72, 29.05], [0.39, 8.85, 29.77], [1.22, 5.1, 29.88], [5.01, 6.72, 30.41], [3.5, 11.21, 0.41], [1.62, 9.59, 0.94], [2.44, 13.34, 1.04], [3.94, 15.19, 1.77], [5.38, 10.78, 1.98], [3.14, 15.27, 28.84], [4.58, 10.7, 29.05], [0.39, 17.82, 29.77], [1.22, 14.08, 29.88], [5.01, 15.7, 30.41], [2.56, 8.08, 2.69], [1.02, 3.64, 2.88], [5.31, 5.47, 3.68], [4.0, 0.84, 3.74], [1.12, 7.24, 4.56], [2.54, 2.68, 4.58], [3.92, 4.52, 5.48], [5.39, 8.99, 5.56], [2.51, 6.31, 6.42], [1.14, 1.82, 6.41], [5.36, 3.65, 7.28], [3.94, 8.1, 7.34], [1.11, 5.38, 8.29], [2.53, 0.9, 8.2], [3.95, 2.7, 9.08], [5.34, 7.2, 9.16], [2.5, 4.38, 10.15], [1.09, 9.01, 9.97], [5.42, 1.89, 10.86], [3.94, 6.2, 10.95], [1.03, 3.52, 12.09], [2.45, 7.99, 11.72], [3.98, 1.32, 12.77], [5.41, 5.36, 12.74], [1.09, 7.25, 13.62], [5.36, 0.15, 14.38], [4.48, 3.56, 14.27], [0.62, 2.46, 14.62], [2.24, 6.74, 15.74], [4.1, 8.43, 16.3], [3.26, 4.54, 16.22], [1.72, 2.76, 16.93], [0.35, 7.15, 17.33], [3.09, 0.91, 17.97], [4.66, 5.3, 18.12], [0.38, 3.48, 18.94], [1.69, 8.15, 19.1], [4.54, 1.75, 19.84], [3.16, 6.29, 19.85], [1.76, 4.46, 20.76], [0.29, 0.01, 20.91], [3.17, 2.67, 21.67], [4.55, 7.15, 21.72], [0.31, 5.36, 22.57], [1.74, 0.93, 22.67], [4.57, 3.55, 23.5], [3.14, 8.09, 23.52], [1.7, 6.28, 24.38], [0.33, 1.81, 24.48], [3.12, 4.48, 25.25], [4.59, 0.0, 25.35], [0.31, 7.14, 26.23], [1.72, 2.75, 26.3], [4.52, 5.31, 27.07], [3.2, 0.97, 27.13], [1.81, 8.12, 27.93], [0.27, 3.6, 28.14], [2.57, 17.07, 2.67], [1.02, 12.62, 2.88], [5.33, 14.45, 3.68], [3.99, 9.81, 3.75], [1.11, 16.23, 4.5], [2.53, 11.66, 4.58], [3.93, 13.49, 5.46], [5.4, 17.97, 5.56], [2.5, 15.3, 6.31], [1.12, 10.82, 6.42], [5.39, 12.62, 7.26], [3.93, 17.04, 7.3], [1.09, 14.45, 8.14], [2.54, 9.94, 8.21], [3.97, 11.78, 9.06], [5.35, 16.19, 9.11], [2.59, 13.65, 9.9], [1.07, 18.02, 10.01], [5.31, 10.84, 10.88], [3.94, 15.45, 10.98], [1.2, 12.71, 11.63], [2.51, 17.32, 11.88], [3.8, 9.81, 12.5], [5.31, 14.43, 12.78], [2.52, 11.67, 13.38], [1.09, 16.27, 13.63], [5.3, 9.18, 14.29], [4.32, 12.94, 14.45], [0.78, 11.2, 15.04], [2.18, 15.77, 15.8], [4.11, 17.34, 16.32], [3.19, 13.64, 16.47], [1.78, 11.75, 17.2], [0.3, 16.17, 17.35], [3.13, 9.87, 18.06], [4.68, 14.33, 18.25], [0.34, 12.5, 19.04], [1.69, 17.15, 19.1], [4.59, 10.72, 19.86], [3.15, 15.31, 19.93], [1.75, 13.48, 20.81], [0.27, 8.99, 20.89], [3.18, 11.66, 21.66], [4.54, 16.15, 21.76], [0.3, 14.35, 22.61], [1.73, 9.91, 22.64], [4.58, 12.53, 23.49], [3.14, 17.07, 23.56], [1.7, 15.27, 24.41], [0.34, 10.78, 24.48], [3.12, 13.46, 25.26], [4.58, 8.97, 25.33], [0.3, 16.12, 26.24], [1.73, 11.72, 26.3], [4.52, 14.29, 27.07], [3.2, 9.94, 27.13], [1.81, 17.1, 27.93], [0.27, 12.57, 28.14]], "top_of_the_easiest_route_A": [[3.5, 2.24, 0.41], [1.62, 0.61, 0.94], [2.44, 4.36, 1.04], [3.94, 6.21, 1.77], [5.38, 1.81, 1.98], [3.14, 6.3, 28.84], [4.58, 1.72, 29.05], [0.39, 8.85, 29.77], [1.22, 5.1, 29.88], [5.01, 6.72, 30.41], [3.5, 11.21, 0.41], [1.62, 9.59, 0.94], [2.44, 13.34, 1.04], [3.94, 15.19, 1.77], [5.38, 10.78, 1.98], [3.14, 15.27, 28.84], [4.58, 10.7, 29.05], [0.39, 17.82, 29.77], [1.22, 14.08, 29.88], [5.01, 15.7, 30.41], [2.58, 8.1, 2.67], [1.02, 3.65, 2.88], [5.33, 5.49, 3.68], [3.99, 0.86, 3.75], [1.12, 7.28, 4.52], [2.53, 2.71, 4.59], [3.93, 4.56, 5.48], [5.4, 9.03, 5.57], [2.52, 6.38, 6.35], [1.12, 1.88, 6.42], [5.38, 3.7, 7.27], [3.94, 8.14, 7.34], [1.11, 5.52, 8.18], [2.56, 0.98, 8.2], [3.98, 2.8, 9.07], [5.37, 7.27, 9.16], [2.57, 4.61, 9.94], [1.07, 9.11, 9.98], [5.37, 1.97, 10.92], [3.99, 6.33, 10.99], [1.2, 3.81, 11.78], [2.5, 8.14, 11.71], [3.85, 1.16, 12.67], [5.28, 5.52, 13.0], [2.5, 2.96, 13.71], [1.11, 7.41, 13.59], [5.26, 0.22, 14.41], [0.65, 2.34, 15.2], [2.33, 6.69, 15.6], [4.12, 8.35, 16.3], [3.84, 4.69, 15.09], [1.98, 2.96, 17.22], [0.4, 7.01, 17.28], [3.05, 0.85, 18.05], [4.62, 5.11, 17.84], [0.39, 3.39, 19.05], [1.71, 8.05, 19.06], [4.55, 1.63, 19.87], [3.16, 6.15, 19.73], [1.75, 4.42, 20.81], [0.29, -0.08, 20.93], [3.18, 2.62, 21.68], [4.54, 7.05, 21.66], [0.32, 5.31, 22.62], [1.74, 0.88, 22.67], [4.57, 3.49, 23.51], [3.14, 8.01, 23.49], [1.7, 6.24, 24.42], [0.32, 1.77, 24.47], [3.12, 4.44, 25.26], [4.58, -0.04, 25.36], [0.31, 7.12, 26.25], [1.71, 2.72, 26.3], [4.51, 5.29, 27.08], [3.19, 0.95, 27.14], [1.81, 8.12, 27.93], [0.28, 3.59, 28.15], [2.58, 17.08, 2.68], [1.02, 12.63, 2.88], [5.33, 14.47, 3.68], [3.99, 9.83, 3.75], [1.11, 16.26, 4.52], [2.54, 11.68, 4.57], [3.93, 13.53, 5.47], [5.41, 18.01, 5.56], [2.51, 15.34, 6.35], [1.14, 10.86, 6.41], [5.36, 12.68, 7.29], [3.95, 17.1, 7.31], [1.1, 14.49, 8.19], [2.55, 9.98, 8.22], [3.96, 11.81, 9.12], [5.35, 16.25, 9.14], [2.51, 13.62, 10.02], [1.12, 18.07, 10.0], [5.43, 10.94, 10.89], [3.95, 15.38, 10.98], [1.06, 12.79, 11.85], [2.52, 17.21, 11.82], [3.94, 9.89, 12.53], [5.4, 14.49, 12.79], [2.65, 11.74, 13.44], [1.13, 16.34, 13.65], [5.35, 9.21, 14.39], [4.51, 12.94, 14.53], [1.08, 10.96, 15.11], [2.23, 15.77, 15.79], [4.14, 17.3, 16.4], [3.24, 13.64, 16.47], [1.87, 11.72, 17.26], [0.32, 16.07, 17.32], [3.18, 9.77, 18.08], [4.71, 14.24, 18.3], [0.29, 12.4, 19.0], [1.69, 17.03, 19.13], [4.58, 10.64, 19.92], [3.16, 15.22, 19.95], [1.71, 13.4, 20.79], [0.29, 8.89, 20.88], [3.13, 11.58, 21.68], [4.55, 16.08, 21.78], [0.3, 14.28, 22.61], [1.72, 9.83, 22.65], [4.56, 12.49, 23.48], [3.15, 17.02, 23.57], [1.7, 15.22, 24.4], [0.33, 10.73, 24.48], [3.12, 13.42, 25.25], [4.58, 8.92, 25.31], [0.3, 16.09, 26.24], [1.73, 11.69, 26.3], [4.51, 14.27, 27.08], [3.21, 9.92, 27.12], [1.8, 17.09, 27.93], [0.28, 12.56, 28.14]]}, "notes_on_the_results": {"doubts": ["For the Ge vacancy, at the boundary: in DD-PBE0, the program doubts its electronic state at its highest point along [001].", "For the Ge interstitial, at the boundary: in DD-PBE0 and PBEsol, its highest point along [001] has a filled level above the crystal's conduction edge, so the defect's own charge there may not be the cell's.", "For the Ge interstitial, at the boundary: in DD-PBE0, its highest point along [1-30] has a filled level above the crystal's conduction edge, so the defect's own charge there may not be the cell's."]}, "run_times": ["search for forms and paths on the learned potential PET-MAD, 3 runs (135 to 137 atoms): 29 to 4,018 s each on 16 vCPUs (AMD EPYC, AMD EPYC 9755).", "r²SCAN relaxations of forms, paths and saddles in the DFT code, 73 runs (135 to 137 atoms): 137 to 11,111 s each on 8 vCPUs (AMD EPYC, AMD EPYC 9755, Intel Xeon, Intel Xeon 6975P-C).", "search for forms and paths on the learned potential PET-MAD, 35 runs (135 to 217 atoms): 2 to 5,568 s each on 8 vCPUs (AMD EPYC, AMD EPYC 9755, Intel Xeon).", "r²SCAN relaxations of forms, paths and saddles in the DFT code, 4 runs (135 atoms): 18 to 66 s each on one H100.", "force constants on the learned potential PET-MAD, from which DFT's optimiser starts, 2 runs (135 atoms): 36 to 50 s each on 8 vCPUs (AMD EPYC 9755).", "r²SCAN single point, with a search for lower electronic states, in the DFT code, 35 runs (135 to 217 atoms): 20 to 61 s each on one H100.", "HSE06 stresses of the perfect crystal, for its lattice, in the DFT code (2 atoms): 14 s on 16 vCPUs (AMD EPYC).", "HSE06 single point, with a search for lower electronic states, in the DFT code, 14 runs (135 to 217 atoms): 41 to 232 s each on one H100.", "r²SCAN electronic permittivity of the perfect crystal (2 atoms): 6 s on 16 vCPUs (AMD EPYC).", "DD-PBE0 stresses of the perfect crystal, for its lattice, in the DFT code (2 atoms): 16 s on 16 vCPUs (AMD EPYC).", "DD-PBE0 single point, with a search for lower electronic states, in the DFT code, 14 runs (135 to 217 atoms): 42 to 131 s each on one H100.", "PBEsol stresses of the perfect crystal, for its lattice, in the DFT code (2 atoms): 4 s on 16 vCPUs (AMD EPYC).", "PBEsol single point, with a search for lower electronic states, in the DFT code, 12 runs (135 to 217 atoms): 15 to 23 s each on one H100.", "r²SCAN single point, with a search for lower electronic states, in the DFT code (136 atoms): 948 s on 16 vCPUs (Intel Xeon).", "PBEsol single point, with a search for lower electronic states, in the DFT code, 2 runs (136 to 216 atoms): 448 to 1,852 s each on 16 vCPUs (Intel Xeon).", "r²SCAN band edges of the perfect crystal (2 atoms): 3 s on 16 vCPUs (AMD EPYC).", "HSE06 band edges of the perfect crystal (2 atoms): 5 s on 16 vCPUs (AMD EPYC).", "DD-PBE0 band edges of the perfect crystal (2 atoms): 6 s on 16 vCPUs (AMD EPYC).", "PBEsol band edges of the perfect crystal (2 atoms): 4 s on 16 vCPUs (AMD EPYC).", "r²SCAN relaxations of forms, paths and saddles in the DFT code, 9 runs (215 to 217 atoms): 91 to 1,812 s each on 16 vCPUs (AMD EPYC, Intel Xeon).", "r²SCAN single point, with a search for lower electronic states, in the DFT code (216 atoms): 516 s on 32 vCPUs (Intel Xeon)."]}